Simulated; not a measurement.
{"formula": "NdMoO4Br", "space_group": "P-1", "property": "point defect", "of": {"defect": "F on O's site", "site": ["O", "2i", 0.19, 0.4295, 0.7025]}, "method": {"name": "HSE06 supercell at one k-point, with the atoms held where r²SCAN left them after a search in PBEsol, and corrected for its size", "program": "VASP 6.6.1, with our DFT code for the band gap and the permittivities, and pydefect 0.10.1 for the correction"}, "notes": ["Only the nearest neighbours are listed, so longer bonds may be left out.", "In such a compound of Mo, HSE06's gap may be too wide as well as too narrow, and the levels' depths err with it.", "The remaining notes are on the crystal's structure and ground state.", "Nd is calculated as trivalent, with its 4f electrons held in the core, so their moment and levels are left out. Its PAW file is pslibrary's, regenerated with an added f projector that was set by agreement with VASP.", "The gap in r²SCAN is usually too narrow, but the 4f levels that are left out, above all Pr's and Tb's, can really lie inside a wide gap, and make the real one narrower still."], "caution": "Some of these results are doubtful; see the notes after them.", "values": {"host_band_gap_eV": 3.06, "stable_charges": [1, 0], "transition_levels": [{"charges": "+1/0", "above_valence_band_eV": 1.93, "below_conduction_band_eV": 1.14}]}, "structure": {"cell": {"a": 6.975, "b": 7.435, "c": 11.295, "alpha": 106.49, "beta": 106.85, "gamma": 92.25}, "sites": [["Nd", "2i", 0.1032, 0.3577, 0.2319], ["Nd", "2i", 0.1428, 0.1256, 0.731], ["Mo", "2i", 0.2343, 0.8191, 0.1341], ["Mo", "2i", 0.2745, 0.5895, 0.6314], ["O", "2i", 0.109, 0.021, 0.1794], ["O", "2i", 0.1246, 0.6628, 0.1994], ["O", "2i", 0.1635, 0.7932, 0.6972], ["O", "2i", 0.1761, 0.7326, 0.9652], ["O", "2i", 0.1815, 0.509, 0.4612], ["O", "2i", 0.19, 0.4295, 0.7025], ["O", "2i", 0.4629, 0.3683, 0.3218], ["O", "2i", 0.4957, 0.8685, 0.2066], ["Br", "2i", 0.2449, 0.0338, 0.4827], ["Br", "2i", 0.3056, 0.288, 0.0196]], "relaxed_in": "r²SCAN", "starting_structure": "a calculated one from the Materials Project"}, "ground_state": {"method": "r²SCAN", "program": "our DFT code", "energy_above_hull_meV_per_atom": 0, "magnetic_order_without_4f_moments": "none"}, "notes_on_the_results": {"notes": ["Charges from +1 to −1 were calculated, in a supercell of 56 atoms whose images lie 10.0 Å apart. There, at one mean-value k-point, away from Γ, VASP relaxed twelve defect structures with PBEsol, and then, with r²SCAN, the best at each charge that the defect held. A relaxation stops, often at its first step in the second functional, once it is predicted to gain under 4 meV more in the first or 8 meV in the second, and that gain is counted. One that runs out of steps may have up to 50 meV left. The size correction (after Kumagai and Oba) uses a static permittivity of 8.5 to 10.4 by axis. Of three sites it is on the one that is lowest at a charge of +1, by 0.07 and 0.25 eV in PBEsol. Its other charges were started only there, and on another site its levels may differ. Of the eight sites that O has, only three were calculated.", "VASP then ran HSE06 on three of the defect's structures and on the perfect cell, with the atoms held. Those are the states that were stable in r²SCAN or might become so, and the hybrid hasn't tested any other charge. The valence-band top is the perfect cell's highest level, moved by r²SCAN's step from its k-point to the true top, and the gap of 3.1 eV is HSE06's by our DFT code. The 4f electrons of Nd are held in the core, so any band edge, level or trapping that they would bring is left out.", "As the Fermi level rises through the gap, the defect's charge goes from +1 to 0. (+1/0) lies 1.93 eV above the valence-band top and 1.14 eV below the conduction-band bottom. No negative state was found to be stable in the gap (though the crossing (0/−1) lies only 0.18 eV inside the conduction band).", "Counting from the valence-band top, the study from r²SCAN's energies, in the same gap, has (+1/0) at 2.08 eV.", "At a charge of +1, it has 1 Mo at 2.07 Å and 2 Nd at 2.45 to 2.55 Å, where O had 1 Mo at 1.78 Å and 1 Nd at 2.39 Å, and lies 0.4 Å off the site, and one Br atom has moved 1.1 Å towards the defect's site. At a charge of 0, with one unpaired electron and 87% of the atoms' spin on one Mo, it has 1 Mo at 2.08 Å and 2 Nd at 2.43 to 2.54 Å, where O had 1 Mo at 1.78 Å and 1 Nd at 2.39 Å, and lies 0.3 Å off the site.", "At a charge of −1, HSE06 leaves a force of 1.4 eV/Å, net of any in the perfect cell, on an atom of a localised state that misses being stable by 0.18 eV, so that state might gain up to some tenths of an eV by relaxing.", "Another form of this crystal is 2 meV per atom lower, so this one may be unstable to a distortion that this supercell can't hold."], "on_the_method": {"known_error": "Twenty donors' levels were 0.13 eV from measured ones on average, but the eight deeper than 0.1 eV were 0.3 off and the worst 1.2."}}, "run_times": {"this_property": ["Our DFT code, r²SCAN single point (28 atoms, 24 k-points): 8 s on 16 vCPUs (AMD EPYC).", "Our DFT code, HSE06 single point with band energies (28 atoms, 24 k-points, bands at 3 k-points): 5.3 min on 32 vCPUs (Intel Xeon).", "Our DFT code, r²SCAN single point with band energies (28 atoms, 48 k-points, bands at 4 k-points): 14 s on 16 vCPUs (AMD EPYC).", "Our DFT code, r²SCAN DFPT Γ-point phonons, permittivity and Born charges with their ground state (28 atoms, 36 k-points, 144-point k-mesh for the field's response in a reduced basis): 98 min on 16 vCPUs (AMD EPYC).", "pydefect, finite-size charge corrections, 13 runs: 2 to 3 s each on 4 vCPUs, summing to 28 s.", "Its runs, timed or not, include those on the perfect crystal, and the semilocal search for the defect's structures."]}}